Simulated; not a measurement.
{"material": "amorphous C₅₄B₄₆ at 2.424 g/cm³", "family": "covalent amorphous films", "design": {"base": "B", "second": "C", "second_percent": 54, "third": null, "third_percent": 0, "fourth": null, "fourth_percent": 0, "packing": 82}, "nominal_atomic_percent": {"B": 46.0, "C": 54.0}, "method": "One cell of this glass, which learned potentials quenched from the melt and DFT then relaxed. One cell's values scatter about the glass's. Springs hindered gas molecules from forming while it was hot, and where there is Si they also hinder any O from bonding to C or H. The density is an input. So fast a quench leaves far more dangling bonds than a real film has, and the composition may really crystallise or unmix. VASP then calculated the cells in r²SCAN+rVV10 at one k-point, without spin. A cell counts as relaxed if no force is over 0.15 eV/Å. A learned potential proposes how the ions follow a strain or a field, and directions in which it slides are pinned. That can leave one cell's modulus a fifth too high. The moduli are Voigt's averages, an upper bound. Neighbours are counted within 0.4 Å of the sum of their covalent radii but not across four-membered rings, and their means are over the atoms other than hydrogen. The mean bond length averages each kind of bond's median, and leaves out bonds to hydrogen. The formation energy is from the elements' crystals and molecules, whose runs had their own cutoff and k-meshes, with no correction. The electrons' responses are plain r²SCAN's. The spectrum is of independent electrons on a finer mesh, with the empty bands raised by HSE06's shift. The index is at 633 nm, from ε∞ in a finite field, with that spectrum's dispersion. A defect's absorption can pull a cell's index below √ε∞.", "check_against_measurements": {"summary": "Against measurements on deposited films, at their measured densities, this method's mean error, and its root-mean-square error in a change, were: Young's modulus 15% high and 31% (9 cases, and 4 with no value); index 31% high and 76% (10 cases, and 7 with no value); dielectric constant κ 4% low and 23% (13 cases, and 1 with no value). Over amorphous materials of all sorts, they were 1% high and 2% for 50 bond lengths, and 1% high and 13% for 53 coordination numbers. The index did no better than predicting no change. No formation energy or thermal conductivity was compared.", "properties": {"Young's modulus": {"bar": "missed, with an error in a change of 31%, against a bar of 22% and 143% for predicting no change", "least_change_taken_as_resolved": "37%"}, "dielectric constant κ": {"bar": "missed, with an error in a change of 23%, against a bar of 15% and 40% for predicting no change", "least_change_taken_as_resolved": "27%"}, "mean bond length": {"bar": "missed, with an error in a change of 2.7% among films, against a bar of 2% and 22% for predicting no change", "least_change_taken_as_resolved": "4%"}, "mean coordination number": {"bar": "missed, with an error in a change of 13% (15% among films), against a bar of 10% and 69% for predicting no change", "least_change_taken_as_resolved": "17%"}}, "failed": {"refractive index": "an error in a change of 76%, against a bar of 3.5% and 18% for predicting no change"}}, "atoms_in_the_cell": {"B": 46, "C": 54}, "density_g_per_cm3": 2.424, "youngs_modulus_gpa": 298.138, "mean_coordination": 3.88, "mean_bond_length_angstrom": 1.6, "formation_energy_ev_per_atom": 0.358, "pressure_gpa": 0.984, "bulk_modulus_gpa": 221.852, "shear_modulus_gpa": 116.823, "hse06_gap_between_levels_at_gamma_ev": 0.667, "failures": ["It gave no response to a field. Its ε∞ was very uneven or far too large, as a level in the gap can make it, and is left out."], "structure_from_the_learned_potential": {"cubic_cell_side_angstrom": 9.225, "positions_angstrom": {"B": [[5.436, 2.232, 2.345], [6.984, 5.778, 5.213], [6.934, 6.22, 8.76], [8.735, 5.749, 8.6], [3.118, 2.849, 1.801], [1.864, 7.5, 3.578], [7.502, 7.039, 6.254], [2.01, 5.818, 3.806], [3.202, 6.816, 5.755], [5.349, 7.95, 0.851], [0.816, 6.215, 5.09], [7.863, 1.563, 2.114], [4.524, 2.552, 6.378], [7.432, 6.673, 3.629], [4.672, 5.915, 3.603], [6.709, 4.238, 7.227], [5.776, 6.979, 5.765], [3.634, 1.862, 8.577], [8.609, 9.159, 0.099], [7.39, 1.957, 5.432], [7.731, 7.315, 1.75], [1.198, 1.734, 0.492], [4.436, 7.765, 3.6], [1.281, 5.489, 1.203], [0.048, 3.209, 5.272], [8.02, 5.695, 2.122], [0.751, 7.664, 0.969], [4.183, 4.955, 6.336], [7.057, 0.078, 7.195], [7.358, 3.294, 3.329], [1.294, 4.25, 6.845], [4.948, 6.133, 1.197], [3.158, 8.723, 0.022], [1.895, 1.868, 6.542], [5.818, 4.109, 1.919], [3.647, 0.939, 3.653], [5.265, 0.074, 7.711], [1.312, 6.789, 7.647], [1.101, 1.135, 2.696], [8.824, 2.022, 7.573], [3.419, 4.506, 9.024], [2.237, 2.271, 4.6], [6.266, 1.673, 7.887], [1.267, 3.581, 2.743], [8.013, 8.114, 4.828], [7.174, 3.804, 0.575]], "C": [[6.44, 6.847, 0.884], [8.604, 8.618, 1.558], [5.935, 6.548, 4.18], [2.75, 4.238, 6.071], [4.393, 7.95, 2.021], [7.894, 7.069, 7.777], [8.834, 0.458, 2.67], [1.207, 3.441, 4.261], [1.87, 9.173, 8.126], [6.726, 1.849, 3.042], [4.461, 6.534, 6.598], [5.382, 3.923, 6.334], [0.614, 2.799, 6.719], [3.053, 2.752, 5.861], [3.288, 4.395, 2.185], [6.87, 4.32, 5.719], [7.894, 8.444, 8.142], [4.6, 5.0, 2.356], [4.646, 9.153, 4.293], [1.375, 7.95, 8.68], [2.395, 1.02, 8.972], [6.529, 2.201, 0.112], [1.89, 0.294, 6.763], [9.09, 6.152, 0.974], [7.382, 4.292, 2.131], [1.517, 2.406, 1.805], [5.472, 2.969, 0.825], [4.745, 1.464, 7.464], [5.916, 0.076, 4.778], [1.663, 7.069, 6.171], [4.249, 5.839, 9.025], [7.338, 4.722, 8.548], [7.714, 3.363, 4.883], [4.033, 1.997, 2.701], [4.034, 3.1, 0.252], [4.445, 6.831, 8.068], [7.49, 1.582, 6.893], [2.039, 0.845, 3.92], [1.884, 7.787, 2.05], [1.779, 8.769, 4.474], [3.067, 8.184, 1.49], [8.147, 0.117, 3.988], [1.887, 4.983, 9.069], [1.594, 4.708, 5.031], [3.351, 6.631, 4.203], [0.987, 5.265, 7.997], [6.929, 1.0, 4.235], [1.708, 8.513, 5.83], [8.437, 6.6, 4.932], [6.525, 8.427, 5.853], [2.01, 5.001, 2.468], [8.985, 1.533, 9.076], [4.614, 8.232, 8.62], [7.832, 2.051, 0.661]]}}, "structure_relaxed_by_dft": {"cubic_cell_side_angstrom": 9.225, "positions_angstrom": {"B": [[5.494, 2.306, 2.425], [6.885, 5.824, 5.204], [7.014, 6.282, 8.787], [8.755, 5.737, 8.619], [3.144, 2.746, 1.796], [1.818, 7.435, 3.556], [7.467, 7.009, 6.269], [2.002, 5.747, 3.782], [3.165, 6.772, 5.764], [5.376, 7.893, 0.916], [0.762, 6.219, 5.01], [7.911, 1.554, 2.121], [4.511, 2.572, 6.433], [7.374, 6.819, 3.617], [4.615, 5.893, 3.612], [6.697, 4.329, 7.174], [5.749, 7.03, 5.789], [3.638, 1.835, 8.629], [8.515, 9.206, 0.118], [7.412, 2.023, 5.436], [7.545, 7.509, 1.972], [1.218, 1.669, 0.475], [4.512, 7.702, 3.649], [1.31, 5.417, 1.152], [0.112, 3.28, 5.282], [7.894, 5.828, 1.913], [0.715, 7.633, 0.953], [4.142, 4.963, 6.309], [7.011, 0.104, 7.176], [7.443, 3.398, 3.314], [1.314, 4.2, 6.777], [4.906, 6.147, 1.219], [3.25, 8.744, 0.074], [1.901, 1.793, 6.522], [5.828, 4.152, 1.932], [3.66, 0.951, 3.711], [5.295, 0.089, 7.786], [1.243, 6.761, 7.635], [1.15, 1.096, 2.694], [8.809, 2.016, 7.565], [3.448, 4.499, 8.977], [2.23, 2.219, 4.612], [6.268, 1.781, 7.877], [1.275, 3.508, 2.702], [8.004, 8.146, 4.832], [7.017, 3.894, 0.544]], "C": [[6.508, 6.764, 0.957], [8.539, 8.674, 1.562], [5.842, 6.607, 4.177], [2.736, 4.216, 6.045], [4.387, 7.893, 2.059], [7.912, 7.119, 7.779], [8.89, 0.488, 2.691], [1.217, 3.37, 4.208], [1.927, 9.087, 8.132], [6.79, 1.913, 3.06], [4.419, 6.584, 6.613], [5.336, 3.935, 6.366], [0.657, 2.718, 6.721], [3.068, 2.716, 5.823], [3.332, 4.329, 2.204], [6.876, 4.365, 5.684], [7.865, 8.502, 8.133], [4.603, 4.987, 2.361], [4.692, 9.153, 4.243], [1.338, 7.915, 8.669], [2.41, 0.969, 8.979], [6.577, 2.284, 0.096], [1.927, 0.223, 6.747], [9.164, 6.111, 0.957], [7.401, 4.355, 2.105], [1.568, 2.338, 1.77], [5.495, 3.018, 0.85], [4.745, 1.486, 7.533], [5.953, 0.125, 4.764], [1.604, 7.012, 6.165], [4.259, 5.829, 9.022], [7.293, 4.77, 8.514], [7.772, 3.438, 4.879], [4.086, 2.022, 2.761], [4.019, 3.105, 0.305], [4.429, 6.832, 8.086], [7.467, 1.644, 6.895], [2.067, 0.788, 3.923], [1.854, 7.782, 2.037], [1.768, 8.715, 4.469], [3.061, 8.17, 1.502], [8.177, 0.127, 3.981], [1.927, 4.966, 8.984], [1.563, 4.657, 5.008], [3.308, 6.604, 4.21], [0.977, 5.168, 7.955], [6.986, 1.048, 4.254], [1.691, 8.458, 5.835], [8.393, 6.618, 4.914], [6.538, 8.468, 5.803], [2.034, 4.916, 2.419], [9.004, 1.52, 9.053], [4.671, 8.219, 8.677], [7.831, 1.93, 0.645]]}}, "run_times": ["melt and quenches on learned NEPs in LAMMPS, and an anneal on PET-MAD-S 1.6, 6 runs (100 atoms): 6,981 to 7,140 s each on 4 vCPUs (AMD EPYC).", "r²SCAN+rVV10 relaxation in VASP, 6 runs (100 atoms): 348 to 1,006 s each on 16 vCPUs (AMD EPYC, Intel Xeon).", "r²SCAN response to a field in VASP, 3 runs (100 atoms): 931 to 1,084 s each on 16 vCPUs (AMD EPYC).", "r²SCAN+rVV10 force constants in VASP, 3 runs (100 atoms): 456 to 692 s each on 16 vCPUs (AMD EPYC).", "r²SCAN+rVV10 elastic constants in VASP, 6 runs (100 atoms): 624 to 1,023 s each on 16 vCPUs (AMD EPYC).", "HSE06 levels in VASP, 4 runs (100 atoms): 53 to 88 s each on 16 vCPUs (AMD EPYC, Intel Xeon).", "r²SCAN optical spectrum in VASP, 4 runs (100 atoms): 156 to 233 s each on 16 vCPUs (AMD EPYC, Intel Xeon).", "r²SCAN response to a field in VASP, with no result: 1,385 s on 16 vCPUs (Intel Xeon)."]}